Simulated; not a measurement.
{"formula": "YbFe4Sb12", "space_group": "Im-3", "property": "altermagnetism and spin splitting", "method": {"name": "r²SCAN", "program": "dft", "known_error": "Its classing of a given order agreed with a second analysis for all 137 antiferromagnets in our tests, so it is as sure as the calculated order and structure."}, "notes": ["In the calculated order, spins are opposed in all of the Fe–Fe pairs at 4.59 Å and in none at 6.50 Å. The real crystal's pattern can be another.", "The values leave out spin–orbit coupling.", "The remaining notes are on the crystal's structure and ground state.", "r²SCAN binds trivalent Yb too weakly, by about 0.6 eV for each Yb atom beyond its usual error, and divalent YbCl₂ by 0.4, in our tests against measurement. It also puts Yb's filled 4f levels too high, which narrows the gap of a compound of divalent Yb or closes it. r²SCAN puts the magnetic metals Cr, Fe and Co too low in energy beside many of their compounds, so one that has been made can seem unstable, most of all where that element is among its competing phases.", "r²SCAN can give a metal moments that are too large, or that the real one lacks, and can choose the wrong order."], "structure": {"cell": {"a": 9.186}, "sites": [["Yb", "2a", 0, 0, 0], ["Fe", "8c", 0.25, 0.25, 0.25], ["Sb", "24g", 0, 0.1596, 0.3354]], "relaxed_in": "r²SCAN", "starting_structure": "a calculated one from the Open Quantum Materials Database"}, "values": {"is_altermagnet": false, "largest_spin_moment_within_a_sphere_μB": 1.42, "best_other_order_less_best_altermagnet_meV_per_magnetic_atom": -17}, "ground_state": {"method": "r²SCAN", "program": "dft", "energy_above_hull_meV_per_atom": 53, "magnetic_order": "antiferromagnetic"}, "notes_on_the_results": {"notes": ["It isn't an altermagnet, since a translation takes one spin's atoms to the other's, which makes the two spins' bands the same at every k-point. Of the orders that were searched, the best altermagnet lies 17 meV per Fe higher. That compares the best order of each sort on the structure and k-points of the search's rougher runs, and so leaves out what each gains by relaxing.", "The remaining notes are on the crystal's structure and ground state.", "Spin–orbit coupling takes the ground state's density of states at the Fermi level from 0.33 to 0.48 per eV per atom."]}}